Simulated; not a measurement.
{"formula": "C12H6O2S2", "space_group": "P2_1/c", "property": "refractive index and optical absorption", "method": {"name": "r²SCAN+rVV10 by independent particles, moved to HSE06's gap, without excitons, local fields, phonons or spin–orbit coupling", "program": "dft", "known_error": "In our tests on three crystals of molecules or rare-gas atoms the refractive index was 6 to 9% too high, partly because their relaxed cells are denser than the measured ones."}, "notes": ["Local fields, which are strong in a molecule or a molecular ion, would lower the index most along its bonds, and can halve the birefringence, though they hardly changed a carbonate's.", "The onsets rest on HSE06's gap, which is too narrow in such crystals, and leave out excitons, which lower a real edge and so take back much of that error, or reverse it. In our two tests, that gap lay 0.3 and 0.4 eV above the measured edge of absorption.", "Coordinates of k are in the reciprocal axes of the conventional cell."], "caution": "The crystal's structure or ground state is in some doubt; see the notes after the results.", "values": {"refractive_index_at_long_wavelengths": 2.11, "electronic_permittivity": 4.44, "refractive_index_at_589_nm": 2.41, "refractive_index_at_589_nm_by_polarisation": {"along b": 1.73, "at 8° from c": 2.01, "nearly perpendicular to the bc plane": 3.23}, "birefringence_at_long_wavelengths": 0.916, "birefringence_at_589_nm": 1.505, "abbe_number": null, "onset_of_direct_absorption_at_1_per_μm_eV": 2.56, "onset_above_band_gap_eV": 0.05, "onset_of_direct_absorption_at_10_per_μm_eV": 2.61, "direct_absorption_at_589_nm_per_μm": 0, "efficiency_of_an_ideal_solar_cell_0.5_μm_thick_by_direct_absorption_percent": 10.3}, "structure": {"cell": {"a": 12.887, "b": 3.797, "c": 10.56, "beta": 111.18}, "sites": [["C", "4e", 0.058, 0.0184, 0.0116], ["C", "4e", 0.1486, 0.5888, 0.6231], ["C", "4e", 0.2362, 0.1551, 0.9812], ["C", "4e", 0.2473, 0.5071, 0.6026], ["C", "4e", 0.3454, 0.2149, 0.9824], ["C", "4e", 0.4147, 0.0842, 0.1037], ["H", "4e", 0.1418, 0.7263, 0.7096], ["H", "4e", 0.3707, 0.1601, 0.4064], ["H", "4e", 0.5039, 0.0725, 0.1512], ["O", "4e", 0.3566, 0.5526, 0.6794], ["S", "4e", 0.0981, 0.2132, 0.8856]], "relaxed_in": "r²SCAN+rVV10", "starting_structure": "a measured one from the Crystallography Open Database"}, "ground_state": {"method": "r²SCAN+rVV10", "program": "dft", "energy_above_hull_meV_per_atom": 330, "magnetic_order": "none"}, "notes_on_the_results": {"notes": ["Every transition is moved up by 0.54 eV, which makes the least direct gap 2.56 eV, as in HSE06. The band gap in HSE06 is 2.51 eV, and without phonons nothing is absorbed between the two.", "The transition across r²SCAN+rVV10's least direct gap, at the zone-boundary point k = (0.5, 0, 0), is allowed: its Kane energy 2|p|²/m is 1.40 eV, as a mean over polarisations. That is summed over the 2 transitions within about 0.03 eV of the lowest.", "Some polarisation reaches 1 per μm at 2.56 eV, and at 4.13 eV all of them do, a spread of 1.57 eV. The first polarisation lies at 5° from a and the last along b, 90° apart. In between, the strongest absorption falls back to 0.00 per μm, at 3.97 eV.", "Up to 10 eV, the mean ε₂, smoothed by 0.1 eV, has 7 peaks, of which the lowest in energy and the most prominent are 8.9 at 3.2 eV, 3.3 at 4.5 eV, 2.7 at 5.9 eV and 4.3 at 7.6 eV.", "The mean index rises by 0.7968 from 656 to 486 nm, for an Abbe number of 1.8, which doesn't count, since the crystal absorbs at or near those wavelengths.", "Sunlight (AM1.5G) offers 6.0 mA/cm² above the band gap of 2.51 eV, of which a film 500 nm thick on a mirror, with no reflection at its front, absorbs 5.0. With only the radiative loss of a perfect absorber with that gap, a film's efficiency would be 10.3%.", "The remaining notes are on the crystal's structure and ground state.", "In our tests on crystals of molecules, so narrow a gap in r²SCAN+rVV10 was typically 25 to 40% narrower than HSE06's, which may itself be too narrow."]}, "run_times": {"this_property": ["HSE06 single point with band energies (44 atoms, 18 k-points, bands at 7 k-points): 33 s on 16 vCPUs (AMD EPYC).", "r²SCAN+rVV10 single point with independent-particle optics (44 atoms, 40 k-points, 20-point k-mesh for the optics, 191 bands, k·p interpolation between the k-points): 22 s on 16 vCPUs (AMD EPYC).", "r²SCAN+rVV10 single point with independent-particle optics (44 atoms, 40 k-points, 1 k-point for the optics, 59 empty bands): 16 s on 16 vCPUs (AMD EPYC).", "Together these used 19 vCPU-minutes."]}}